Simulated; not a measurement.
{"formula": "PbSnTe2", "space_group": "P4/mmm", "property": "pair of antisites", "of": {"defect": "Pb and Sn on each other's sites", "charge": 0}, "method": {"name": "r²SCAN+rVV10 supercell, relaxed in a fixed cell", "program": "dft", "known_error": "It wasn't checked against measurement; in seven tests a larger cell changed it by up to 0.34 eV, and may change it by more where the two atoms aren't neighbours or leave their sites."}, "notes": ["Two nearby atoms of unlike elements, from among Pb, Sn and Te, were exchanged in a supercell of 64 atoms that repeats every 12.8 Å, and all atoms were relaxed in the fixed cell.", "Only the neutral defect was calculated, though in a crystal with a gap a charged one may cost less.", "An element's sites are numbered in the order in which the structure lists them.", "The values leave out spin–orbit coupling.", "The remaining notes are on the crystal's structure and ground state.", "Without spin–orbit coupling, the gap in r²SCAN+rVV10 of a compound of Pb, Bi or Po can be far wider than the real one, as it is in PbTe and Bi₂Te₃.", "With spin–orbit coupling a gap in r²SCAN+rVV10 is usually too narrow, so it needn't be nearer the real one than the gap without."], "caution": "Some of these results are doubtful; see the notes after them.", "structure": {"cell": {"a": 4.537, "c": 6.414}, "sites": [["Pb", "1a", 0, 0, 0], ["Sn", "1d", 0.5, 0.5, 0.5], ["Te", "1b", 0, 0, 0.5], ["Te", "1c", 0.5, 0.5, 0]], "relaxed_in": "r²SCAN+rVV10", "starting_structure": "an ordered model of a disordered alloy, made by putting other elements into a structure from the Materials Project or the Crystallography Open Database and relaxing it with the learned potential PET-OMat"}, "values": {"energy_to_exchange_two_nearby_atoms_eV": -0.03}, "ground_state": {"method": "r²SCAN+rVV10", "program": "dft", "energy_above_hull_meV_per_atom": 8, "magnetic_order": "none"}, "notes_on_the_results": {"notes": ["The cheapest pair is Pb–Sn (4.54 Å), whose exchange takes −0.03 eV. Since that is below zero, the crystal is lower with some atoms exchanged than in this order.", "The mean distance to the atoms that were nearest to each site goes from 3.21 to 3.17 Å with Sn on Pb's site (6 Te) and from 3.21 to 3.25 Å with Pb on Sn's site (6 Te).", "The crystal's gap in r²SCAN+rVV10 is 0.13 eV, and the swap leaves no level deep in it, and no free electrons or holes.", "A learned potential (PET-OMat) gave DFT its first guess, and found no other low minimum by pushing the atoms around this pair, leaving aside any in which it goes back. Further pairs were relaxed only with that potential, which puts Sn–Te1 (3.21 Å), Sn–Te2 (3.21 Å), Pb–Te1 (3.21 Å) and Pb–Te2 (3.21 Å) higher, though it can misrank them."]}, "run_times": {"this_property": ["The learned potential PET-OMat, relaxations of a supercell with an antisite pair (64 atoms, 5 defect positions): 28 s on 16 vCPUs (Intel Xeon).", "r²SCAN+rVV10 relaxation in a fixed cell, 2 runs (64 atoms, 9 k-points): 52 s (2 steps) and 3.2 min (4 steps) on 16 vCPUs.", "r²SCAN+rVV10 single point, 3 runs (64 atoms): from 56 s (16 k-points) to 1.8 min (9 k-points, spin-polarised) on 16 vCPUs (AMD EPYC), summing to 4.2 min.", "r²SCAN+rVV10 single point (4 atoms, 144 k-points): 5 s on 4 vCPUs (AMD EPYC).", "Together these used 2.3 vCPU-hours.", "Its runs, timed or not, include those on the perfect crystal."]}}